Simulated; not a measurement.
{"formula": "Mg5MnS6", "space_group": "C2/m", "property": "band gap and magnetic moments under pressure", "method": {"name": "r²SCAN, from cells of slightly less and more volume with the shape and atoms relaxed, at 0 K", "program": "dft", "known_error": "In our tests of r²SCAN on nine mostly stiff crystals without moments, the gap's dE/d ln V was on average 1.0 eV from the measured one and its dE/dP 7 meV per GPa, though a soft crystal's error per GPa can be many times that, and those tests say nothing of a magnet's slopes."}, "notes": ["The remaining notes are on the crystal's structure and ground state.", "r²SCAN can choose the wrong magnetic order, or give one to a crystal that really has none."], "caution": "Some of these results are doubtful; see the notes after them.", "structure": {"cell": {"a": 6.372, "b": 11.037, "c": 6.371, "beta": 109.47}, "sites": [["Mg", "2a", 0, 0, 0], ["Mg", "4g", 0, 0.3338, 0], ["Mg", "4h", 0, 0.1668, 0.5], ["Mn", "2d", 0, 0.5, 0.5], ["S", "4i", 0.2499, 0, 0.7498], ["S", "8j", 0.25, 0.3333, 0.7499]], "relaxed_in": "r²SCAN", "starting_structure": "a calculated one from the Alexandria database"}, "values": {"gap_slope_with_pressure_meV_per_GPa": -36.3, "gap_slope_with_log_volume_eV": 2.93, "least_direct_gap_slope_with_log_volume_eV": null, "log_moment_slope_with_log_volume": 0.03, "hydrostatic_bulk_modulus_GPa": 80.7}, "ground_state": {"method": "r²SCAN", "program": "dft", "energy_above_hull_meV_per_atom": 13, "band_gap_eV": 2.72, "magnetic_order": "antiferromagnetic"}, "notes_on_the_results": {"notes": ["With 2% less and more volume (steps of 0.02 in ln V), and the shape and atoms relaxed, in the same magnetic order, the pressure changes by +1.68 and −1.55 GPa, which is a bulk modulus of 80.7 GPa. Each 1% of volume changes a by 0.33%, b by 0.34% and c by 0.33%, and the angles too.", "The r²SCAN gap changes by −63 meV when squeezed and by +54 meV when stretched, so dE/d ln V is 2.93 eV and dE/dP is −36.3 meV per GPa.", "The least direct gap changes by −61 meV when squeezed and by +24 meV when stretched. Those make no single slope. The squeezed side alone gives a dE/d ln V of 3.03 eV and the stretched side 1.18, and neither counts as a result.", "The integral of the spin density's size, which is 0.42 μB per atom, changes by −0.06% when squeezed and by +0.06% when stretched, so d ln m/d ln V is 0.03.", "The remaining notes are on the crystal's structure and ground state.", "Without a U, the gap in r²SCAN of a compound with moments on an open d shell can be several times too narrow."]}, "run_times": {"this_property": ["r²SCAN relaxation in a fixed cell, 9 runs (24 atoms, 108 k-points, spin-polarised): from 23 s (1 step) to 45 s (2 steps) on 16 vCPUs (AMD EPYC), summing to 5.1 min.", "r²SCAN single point with band energies, 3 runs (24 atoms, 108 k-points, bands at 46 k-points, spin-polarised): 32 to 37 s each on 16 vCPUs (AMD EPYC), summing to 1.7 min.", "Together these used 1.8 vCPU-hours."]}}